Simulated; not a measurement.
{"formula": "NaLiBaSn", "space_group": "F-43m", "property": "relaxed structure and formation energy", "method": {"name": "r²SCAN", "program": "dft", "known_error": "On alloys and other crystals with few anions or none in our tests, it missed measured formation enthalpies by 0.05 eV per atom and volumes by 1.5% on average. Its competing phases and elements may have used any of our builds. Put on one zero, their energies agreed within 0.13 meV per atom in nine of ten, but about one magnetic run in fifty ended in another state."}, "notes": ["A learned potential took the relaxation's first steps, and DFT finished it. No distortion of lower symmetry was looked for, except any that an order of spins or orbitals brings, so the crystal may be unstable against one.", "The values with spin–orbit coupling rest on a further run, with no atom moved. All the others leave it out.", "The hull is built from a list of measured and predicted phases of these elements, in the same method. Most of those were relaxed by a learned potential and then loosely by DFT, which in a few left the potential's cell as it was.", "The states at the Fermi level are averaged over about 0.1 eV.", "The formation energy is relative to bcc Na, bcc Li, bcc Ba and grey Sn.", "Our list of phases has no other structure of this formula, so none was compared.", "r²SCAN puts grey tin, the reference for Sn, about 0.1 eV per atom too far below white tin, the metal (against the real difference in Mehl et al., arXiv:2010.07168). So a metal's formation energy can be about 0.1 eV too high for each Sn atom, as our fit to measured intermetallics also finds, with a wide scatter. That changes its energy above the hull only where elemental Sn is a competing phase."], "structure": {"cell": {"a": 7.668}, "sites": [["Na", "4a", 0, 0, 0], ["Li", "4b", 0.5, 0.5, 0.5], ["Ba", "4c", 0.25, 0.25, 0.25], ["Sn", "4d", 0.75, 0.75, 0.75]], "relaxed_in": "r²SCAN", "before_relaxation": {"source": "a calculated one from the Alexandria database", "space_group": "F-43m", "cell": {"a": 7.701}, "sites": [["Na", "4a", 0, 0, 0], ["Li", "4b", 0.5, 0.5, 0.5], ["Ba", "4c", 0.25, 0.25, 0.25], ["Sn", "4d", 0.75, 0.75, 0.75]]}}, "values": {"formation_energy_eV_per_atom": -0.452, "energy_above_hull_meV_per_atom": 51, "cohesive_energy_eV_per_atom": 2.44, "band_gap_eV": 0.0, "states_at_fermi_level_per_eV_per_atom": 0.07, "unenhanced_sommerfeld_coefficient_mJ_per_K2_per_mol_of_atoms": 0.17, "density_g_per_cm3": 4.21, "volume_Å3_per_atom": 28.18, "magnetic_order": "none", "formation_energy_with_spin_orbit_eV_per_atom": -0.453, "band_gap_with_spin_orbit_eV": 0.0, "states_at_fermi_level_with_spin_orbit_per_eV_per_atom": 0.08, "dimensions_of_bonding": 3, "is_polar": false, "nearest_neighbours_Å": {"Li–Ba": 3.32, "Na–Ba": 3.32, "Na–Sn": 3.32}, "neighbours": {"Na": "4 Sn at 3.32 Å, 4 Ba at 3.32 Å and 6 Li at 3.83 Å", "Li": "4 Ba at 3.32 Å, 4 Sn at 3.32 Å and 6 Na at 3.83 Å", "Ba": "4 Na at 3.32 Å, 4 Li at 3.32 Å and 6 Sn at 3.83 Å", "Sn": "4 Na at 3.32 Å, 4 Li at 3.32 Å and 6 Ba at 3.83 Å"}, "lowest_mixture_of_other_formulas": [{"formula": "Li2BaSn", "space_group": "Pmmn", "share_of_atoms": 0.5, "formation_energy_eV_per_atom": -0.567, "structure_is_by_analogy": true}, {"formula": "Na2BaSn", "space_group": "Pnma", "share_of_atoms": 0.5, "formation_energy_eV_per_atom": -0.44, "structure_is_by_analogy": true}], "energy_above_that_mixture_meV_per_atom": 51}, "notes_on_the_results": {"notes": ["No moments survive from a start with parallel spins.", "It has no gap, as the valence and conduction bands overlap, by at least 0.35 eV.", "With spin–orbit coupling it has no gap, as the valence and conduction bands overlap by at least 0.46 eV. Without it there is none, as they overlap by at least 0.35 eV. The two overlaps come from different k-points, so a change in them needn't all be the coupling's."]}, "run_times": {"relaxation_and_ground_state": ["The learned potential PET-MAD, first guess at the structure, which DFT may not use (4 atoms): 18 s on 4 vCPUs (AMD EPYC).", "r²SCAN single point, 3 runs (4 atoms): from 4 s (5×5×5 k-mesh, spin-polarised) to 10 s (7×7×7 k-mesh, spin-polarised, light settings) on 4 vCPUs (Intel Xeon), summing to 18 s.", "r²SCAN relaxation, 2 runs (4 atoms): 10 s (7×7×7 k-mesh, 4 steps) and 18 s (12×12×12 k-mesh, 2 steps) on 4 vCPUs (Intel Xeon).", "r²SCAN single point with band energies, 3 runs (4 atoms, 432 k-points): from 7 s (bands at 72 k-points) to 28 s (bands at 232 k-points) on 4 vCPUs (Intel Xeon), summing to 43 s.", "r²SCAN single point with density of states (4 atoms, 11×11×11 k-mesh): 17 s on 4 vCPUs (Intel Xeon).", "r²SCAN+SOC single point with density of states (4 atoms, 11×11×11 k-mesh): 10 s on 16 vCPUs (Intel Xeon).", "r²SCAN+SOC single point with band energies (4 atoms, 11×11×11 k-mesh, bands at 7 k-points): 5 s on 16 vCPUs (AMD EPYC).", "Together these used 12 vCPU-minutes."]}}